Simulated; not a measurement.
{"formula": "SrZnPoO", "space_group": "P6_3mc", "property": "spin–orbit splittings at the band edges", "method": {"name": "r²SCAN with spin–orbit coupling", "program": "dft", "known_error": "In our tests on 11 semiconductors with no atom heavier than tellurium, r²SCAN's split-off energies were typically 5% under the measured ones (in Carrier and Wei, arXiv:cond-mat/0403409), while its gaps are usually too narrow, and its spin splittings have had only one test against measurement (Sakano et al., arXiv:1205.3005)."}, "notes": ["The bands, and so the gap, were made self-consistent with spin–orbit coupling, with no atom moved.", "Coordinates of k are in the reciprocal axes of the conventional cell.", "The remaining notes are on the crystal's structure and ground state.", "Nearly all the compounds of Po from which the hull is built are copies of like elements' compounds, so a missing competing phase is likelier than usual.", "The ground state's two gaps alone don't show whether spin–orbit coupling has inverted the bands.", "Without spin–orbit coupling, the gap in r²SCAN of a compound of Pb, Bi or Po can be far wider than the real one, as it is in PbTe and Bi₂Te₃.", "With spin–orbit coupling a gap in r²SCAN is usually too narrow, unless the bands are inverted, so it needn't be nearer the real one than the gap without."], "caution": "Some of these results are doubtful; see the notes after them.", "values": {"r²SCAN_gap_without_the_coupling_eV": 1.33, "r²SCAN_gap_with_the_coupling_eV": 0.62, "valence_top_at": "Γ", "conduction_bottom_at": "near k = (0.01, 0, 0)", "valence_spin_splitting_meV": 0, "valence_spin_splitting_coefficient_α_eV_Å": "under 0.05", "conduction_spin_splitting_meV": 34, "conduction_spin_splitting_coefficient_α_eV_Å": 1.3}, "structure": {"cell": {"a": 4.25, "c": 12.628}, "sites": [["Sr", "2b", "1/3", "2/3", 0], ["Zn", "2a", 0, 0, 0.191], ["Po", "2b", "1/3", "2/3", 0.2854], ["O", "2a", 0, 0, 0.0411]], "relaxed_in": "r²SCAN", "starting_structure": "a guess, made by putting other elements into another crystal's structure, with its cell estimated from like compounds, by learned potentials and a fit to DFT's volumes"}, "ground_state": {"method": "r²SCAN", "program": "dft", "energy_above_hull_meV_per_atom": 26, "magnetic_order": "none"}, "notes_on_the_results": {"notes": ["In so narrow a gap the coupling may have inverted the bands, which this calculation doesn't check.", "Without the coupling, neither edge is a threefold level that lies clear of the other bands, so no split-off energy is given.", "Spins at the valence edge: the band's two branches lie within 1 meV of each other. Near Γ they have no splitting that is linear in k, or one with a coefficient under 0.05 eV Å.", "Spins at the conduction edge: the band's two branches lie 34 meV apart. The edge lies 0.013 Å⁻¹ from Γ, where time reversal makes them meet, and 8.5 meV lower than the band there. Near Γ they part by 2αk, with a linear coefficient α of 1.28 eV Å across [0 0 1] and next to nothing along it. The spins circle round the point at right angles to k, in Rashba's pattern. Their component along any one axis makes up at most 50% of their squared length, with each direction of k weighted by its splitting squared. Rashba's pattern makes up 100% of the spins' squared length, with the same weights."]}, "run_times": {"this_property": ["r²SCAN+SOC single point with band energies (8 atoms, 54 k-points, with a search for the band edges over many further k-points): 65 s on 16 vCPUs (Intel Xeon)."]}}